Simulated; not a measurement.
{"formula": "Sr4AuGa", "space_group": "P4/mmm", "property": "electric field gradients and quadrupole couplings", "method": {"name": "r²SCAN+rVV10", "program": "dft", "known_error": "These runs use the DFT code's usual PAW data, as the ground state did."}, "notes": ["The gradients are for atoms at rest. Vzz is the tensor's principal value of largest size. A coupling is the size of eQVzz/h, for the isotope's tabulated quadrupole moment Q (Stone, IAEA, INDC(NDS)-0833, 2021). A site's number counts its element's sites in the structure's order.", "Spin–orbit coupling is left out, which can move the gradients at and beside Au. In our tests it moved some heavy elements' by next to nothing, and Bi's in Bi₂Se₃ by over half.", "The gradients are those of the magnetic state, whose order, uneven filling of the orbitals or slight distortion can give a site a gradient or an asymmetry that the structure's symmetry forbids. Where it makes a site's atoms differ, the largest is given. An NQR line leaves out the hyperfine field of that order, which would split it."], "caution": "Some of these results are doubtful; see the notes after them.", "values": {"sites": {"Sr1": {"Vzz_1e21_V_per_m2": null}, "Sr2": {"Vzz_1e21_V_per_m2": 1.26, "asymmetry": 0.0, "isotope": "87Sr", "quadrupole_coupling_size_MHz": 9.3, "highest_NQR_line_MHz": 1.55}, "Au": {"Vzz_1e21_V_per_m2": -1.44, "asymmetry": 0.0, "Vzz_axis": "along c", "isotope": "197Au", "quadrupole_coupling_size_MHz": 19.0, "highest_NQR_line_MHz": 9.52}, "Ga": {"Vzz_1e21_V_per_m2": -4.05, "asymmetry": 0.0, "isotope": "69Ga", "quadrupole_coupling_size_MHz": 16.8, "highest_NQR_line_MHz": 8.38}}}, "structure": {"cell": {"a": 3.877, "c": 14.4}, "sites": [["Sr", "2g", 0, 0, 0.3695], ["Sr", "2h", 0.5, 0.5, 0.1255], ["Au", "1a", 0, 0, 0], ["Ga", "1d", 0.5, 0.5, 0.5]], "relaxed_in": "r²SCAN+rVV10", "starting_structure": "a calculated one from the Alexandria database"}, "ground_state": {"method": "r²SCAN+rVV10", "program": "dft", "energy_above_hull_meV_per_atom": 43, "magnetic_order": "antiferromagnetic"}, "notes_on_the_results": {"notes": ["In 10²¹ V/m², Vzz comes out as −0.08 (asymmetry 0.00) at Sr1. That isn't given as a value, since it changes much with the k-points.", "At Au, a coarser mesh of k-points changes the gradient by 11%.", "The gradient at Au is less sure than the known error says. Those of linear gold(I) were 11 to 38% too small, and those of square-planar gold(III) up to 1.9 mm/s off, most of all where the measured one is near zero.", "At Sr2 and Ga, a coarser mesh of k-points may change the gradient by up to a quarter, or by 0.04 × 10²¹ V/m² where it is small.", "The remaining notes are on the crystal's structure and ground state.", "Only some starts reach its moments, and DFT often gives such a metal moments that the real one lacks, so this one's may not be real."]}, "run_times": {"this_property": ["r²SCAN+rVV10 single point with electric field gradients (12 atoms, 512 k-points, spin-polarised): 6.1 min on 4 vCPUs (Intel Xeon).", "r²SCAN+rVV10 single point with electric field gradients on a coarser k-mesh as a check (12 atoms, 200 k-points, spin-polarised): 3.0 min on 4 vCPUs (Intel Xeon).", "Together these used 36 vCPU-minutes."]}}